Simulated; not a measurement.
{"formula": "TbCo2In", "space_group": "Pmma", "property": "Bader charges", "method": {"name": "r²SCAN, with Bader's analysis of the density", "program": "our DFT code", "known_error": "In our tests on ten compounds of lanthanides with 4f in the core, our DFT code's charge on the lanthanide was 0.03 to 0.08 e higher than VASP's, and no other element's differed by more."}, "notes": ["Sites are numbered by element in the order of the structure's list, and are given only where an element's atoms differ by 0.05 e or more.", "A Bader charge is not an oxidation state: in a salt it's usually smaller, and in an alloy it also counts how the atoms share the space.", "Our own script averages the atoms' charges, and gives any maximum of the density on a bond between two like atoms of a non-metal or metalloid to those atoms.", "Electrons between the atoms, as in an electride, count as an atom's unless the density has a maximum there.", "The remaining notes are on the crystal's structure and ground state.", "Tb is calculated as trivalent, with its 4f electrons held in the core, so their moment and levels are left out. Its PAW file is pslibrary's, regenerated with an added f projector that was set by agreement with VASP.", "r²SCAN puts the magnetic metals Cr, Fe and Co too low in energy beside many of their compounds, so one that has been made can seem unstable, most of all where that element is among its competing phases.", "r²SCAN can give a metal moments that are too large, or that the real one lacks, and can choose the wrong order."], "caution": "The crystal's structure or ground state is in some doubt; see the notes after the results.", "values": {"mean_charges_e": {"Tb": 1.42, "Co": -0.39, "In": -0.63}, "charges_of_unlike_sites_e": {"Co1": -0.32, "Co2": -0.47}, "mean_basin_volumes_Å3": {"Tb": 17.8, "Co": 14.3, "In": 26.2}}, "structure": {"cell": {"a": 4.987, "b": 3.993, "c": 7.292}, "sites": [["Tb", "2e", 0.25, 0, 0.2904], ["Co", "2b", 0, 0.5, 0], ["Co", "2e", 0.25, 0, 0.918], ["In", "2f", 0.25, 0.5, 0.6493]], "relaxed_in": "r²SCAN", "starting_structure": "a calculated one from the Materials Project"}, "ground_state": {"method": "r²SCAN", "program": "our DFT code", "energy_above_hull_meV_per_atom": 16, "magnetic_order_without_4f_moments": "antiferromagnetic", "kind_of_order_is_decided_in_this_method": false}, "notes_on_the_results": {"notes": ["The remaining notes are on the crystal's structure and ground state.", "The magnetic order is undecided, since the lowest states are too close to rank with confidence."]}, "run_times": {"this_property": ["Our DFT code, r²SCAN single point with Bader charges (16 atoms, 288 k-points, spin-polarised): 92 s on 16 vCPUs (AMD EPYC)."]}}